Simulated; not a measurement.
{"formula": "Cu2ZnSnS4", "space_group": "I-4", "property": "an insulator's band gap by Slater's half-occupation idea, a semilocal stand-in for GW", "method": {"name": "the DFT-1/2 method, starting from the crystal as relaxed in r²SCAN", "program": "VASP 6.6.1; Quantum ESPRESSO 7.5 for the free atoms' tabulated potentials", "run_in": "PBEsol-1/2", "in_general": "Ferreira, Marques and Teles's method (2008) adds to PBEsol the change in an atom's potential on losing half an electron, cut off to give the widest gap. It is self-consistent, without spin–orbit coupling. Quantum ESPRESSO's atomic code gives that change in the potential, and VASP the levels. Our own scripts trim the change, add it to the PAW data, choose the shells and radii, and find the band edges.", "caveats": ["The compounds of copper(I) that we compared with measurement have much Cu d at the top too. On average the gaps of three halides and an oxide came out 0.9 eV too narrow, and those of six chalcopyrites with S, Se or Te 0.3 eV.", "Its base functional and its rule for d shells were kept here partly because the alternatives overshot measured gaps further, and this crystal may have been among those compared."]}, "notes": ["In plain PBEsol, the valence top's projection on the atoms' orbitals is 56% Cu d and 37% S p. Half an electron was taken from each of Cu 3d and S 3p."], "values": {"band_gap_in_PBEsol-1/2_in_eV": 1.05, "excess_of_the_least_direct_gap_over_the_band_gap_in_PBEsol-1/2_in_eV": 0}, "structure": {"cell": {"a": 5.414, "c": 10.823}, "sites": [["Cu", "2a", 0, 0, 0], ["Cu", "2c", 0, 0.5, 0.25], ["Zn", "2b", 0, 0, 0.5], ["Sn", "2d", 0, 0.5, 0.75], ["S", "8g", 0.2422, 0.2642, 0.3791]], "relaxed_in": "r²SCAN", "starting_structure": "a measured one from the Crystallography Open Database"}, "notes_on_the_results": {"notes": ["Band gap in PBEsol-1/2, by VASP, on the structure that r²SCAN gave: 1.05 eV, direct, at Γ.", "The radii were scanned on a coarser k-mesh, where plain PBEsol gives a gap of 0.13 eV. With Cu 3d's potential cut off at 1.25, 1.46 and 1.71 Å, the gap is 1.04, 1.05 and 1.05 eV, against 0.34 without it, so 1.59 Å was taken, at the peak of a curve through those. With S 3p's potential cut off at 1.69, 1.97 and 2.31 Å, the gap is 0.97, 1.05 and 0.95 eV, against 0.58 without it, so 1.95 Å was taken, at the peak of a curve through those.", "With the correction, the projection is 56% Cu d and 37% S p at the valence top, and 33% Sn s, 25% S p and 24% S s at the conduction bottom. The compounds of copper(I) that we compared with measurement have much Cu d at the top too. On average the gaps of three halides and an oxide came out 0.9 eV too narrow, and those of six chalcopyrites with S, Se or Te 0.3 eV.", "Band gap in r²SCAN itself, by our DFT code in the ground state: 0.48 eV, direct, at Γ."]}, "run_times": {"this_calculation": ["VASP, PBEsol-1/2 ground state and band-edge search, with the coarser runs that choose the correction (8 atoms, 128 k-points): 2.9 min on 16 vCPUs (Intel Xeon)."]}}